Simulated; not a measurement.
{"formula": "La4GaGe2", "space_group": "I-42d", "property": "orbital make-up of the electronic states", "method": {"name": "r²SCAN, with Löwdin's projections of the states", "program": "our DFT code", "known_error": "In our tests on 61 crystals, our DFT code and VASP agreed within 0.05 eV on a centre and 1 point on a share nine times in ten, but another choice of orbitals often changes a share by 10 to 60% of itself, and typically moves a centre by 0.1 eV, or by 0.3 for an early metal's d and 0.7 for a metal's p."}, "notes": ["Our DFT code projects the states on free atoms' orbitals, made orthogonal by Löwdin's method, and our own script averages over energy, so counts and shares are approximate.", "A shell's centre is the mean energy of the middle 80% of its filled states, over all its element's atoms, and its marks are the means around their 10% and 90% points. Its count includes its share of the bonds, so a formally empty shell has one too.", "Energies are from the Fermi level, and states are counted down to −12 eV, or −17 for La 5d, Ga 4s, Ga 4p, Ge 4s and Ge 4p. A shell may have gaps between its marks, so its centre is a mean and needn't be a level. Weight in a distant band can pull a mark far out, and the centre too.", "Densities of states are of both spins, and are converged to about 5%, except beside narrow peaks and in dips. Those at the Fermi level are averaged over about 0.1 eV, so beside a steep edge they take in its tail.", "The rest of the states lies in shells that aren't named, such as most elements' outer s, or in no orbital, as between the atoms. Most metals' empty p shells aren't projected on, so their neighbours' counts and shares take in part of that weight.", "The d shell of La is wide enough to take in part of the neighbours' states, so its weight in the filled states and at the Fermi level can be too high.", "The f shell of La is empty in the free atom, so its count is mixed in from other states, and its weight in the filled states and at the Fermi level depends much on the projection."], "structure": {"cell": {"a": 9.379, "c": 9.41}, "sites": [["La", "16e", 0.0698, 0.18, 0.3087], ["Ga", "4a", 0, 0, 0], ["Ge", "8d", 0.374, 0.25, 0.125]], "relaxed_in": "r²SCAN", "starting_structure": "a calculated one from the Alexandria database"}, "values": {"filled_shells": {"La 5d": {"electrons_per_atom": 2.0, "centre_eV": -1.52, "lower_mark_eV": -6.0, "upper_mark_eV": -0.2}, "La 4f": {"electrons_per_atom": 0.1, "centre_eV": -0.86, "lower_mark_eV": -3.5, "upper_mark_eV": -0.1}, "Ga 4s": {"electrons_per_atom": 1.2, "centre_eV": -5.49, "lower_mark_eV": -5.6, "upper_mark_eV": -4.6}, "Ga 4p": {"electrons_per_atom": 2.2, "centre_eV": -0.78, "lower_mark_eV": -2.3, "upper_mark_eV": -0.1}, "Ge 4s": {"electrons_per_atom": 1.4, "centre_eV": -7.53, "lower_mark_eV": -7.8, "upper_mark_eV": -6.9}, "Ge 4p": {"electrons_per_atom": 3.0, "centre_eV": -1.36, "lower_mark_eV": -2.3, "upper_mark_eV": -0.4}}, "states_at_the_fermi_level_per_eV_per_atom": 1.02, "mean_states_per_eV_per_atom_in_ranges_from_the_fermi_level": {"−1.5 to 0 eV": 1.1, "−0.3 to 0 eV": 1.01, "0 to 0.3 eV": 0.47, "0 to 1.5 eV": 0.72}, "shares_at_the_fermi_level_percent": {"La 5d": 45, "Ga 4p": 25, "Ge 4p": 18, "La 4f": 7, "Ge 4s": 1, "the rest": 4}, "states_at_the_fermi_level_per_eV_per_atom_of_its_element": {"La 5d": 0.81, "La 4f": 0.12, "Ga 4s": 0.019, "Ga 4p": 1.75, "Ge 4s": 0.023, "Ge 4p": 0.64}}, "ground_state": {"method": "r²SCAN", "program": "our DFT code", "energy_above_hull_meV_per_atom": 54, "magnetic_order": "none"}, "notes_on_the_results": {"notes": ["Within 1.5 eV of the Fermi level the density of states, per eV and atom and averaged over about 0.1 eV, is highest (1.43) at −1.30 eV. It stays above half of that from −1.68 to −0.78 eV, which reaches beyond those 1.5 eV. Within 1.5 eV of the Fermi level it is lowest (0.11) at +0.30 eV."]}, "run_times": {"this_property": ["Our DFT code, r²SCAN single point with density of states (14 atoms, 6×6×6 k-mesh, 10×10×10 k-mesh for the density of states): 86 s on 16 vCPUs (AMD EPYC)."]}}